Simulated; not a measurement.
{"step": "CH3NCH2* → CH3NCH* + H*", "face": "Mo(111)", "about": "Part of a network of reactions for the thermal atomic layer deposition of Mo on itself. The slab was cut from the crystal at rev-vdW-DF2's lattice (a = 3.149 Å), and is 9.7 Å thick, with its lowest 50% of atoms held. In rev-vdW-DF2 its surface energy is 8% above that of the lowest face that was tried, (110). In rev-vdW-DF2's tests of this slab with Cl, CO and an adatom, a finer k-mesh than the energies' moved an energy of adsorption by up to 0.03 eV (1.5%), a wider cell (where the site was the same) by 0.010 eV (0.6%), and more held layers by 0.06 eV (3.7%), where the percentages are of those energies' mean size.", "method": "Plane-wave PAW DFT in our DFT code. rev-vdW-DF2 made the structures and vibrations, from starts that learned potentials proposed, and r²SCAN+rVV10, optB88-vdW and RPBE are single points on those structures. optB88-vdW is close kin to rev-vdW-DF2, so their agreement shows little, and RPBE has no dispersion, so it binds large fragments too weakly. A star marks what is adsorbed. Each fragment is alone in its cell on a clean face, where a film that grows is crowded and rough. Energies are electronic, with no zero-point energy unless they say so. The slab is Mo84, with its lowest 42 atoms held, in a cell of 1.20 nm² by 27.5 Å, with a dipole correction. Its k-mesh is 2×2 shifted for structures and 3×3 shifted for energies, which are extrapolated from a Gaussian smearing of 0.2 eV. Each energy had a search for lower electronic states. rev-vdW-DF2's also tested for a magnet, and the other methods have spin only where it found one. Wavenumbers are with the slab held still, so by the reduced mass the stretch of a bond to one of its atoms is too low, by up to about half where that atom is much the lighter. Reactants and products are each at their lowest found, and apart, from runs that aren't among those timed here. Free molecules and solids were relaxed in rev-vdW-DF2 too, in cells and meshes of their own, and each method has one cutoff for them and the slab. Atoms count as bonded within 1.22 times the sum of their covalent radii plus 0.1 Å, and hollows of different stacking aren't told apart.", "search": "The learned potential PET-MAD began 18 scans and 40 guesses with the bonds half made, and refined the lowest, which it also tried at 24 other places. Another learned potential climbed from 32 copies of the lowest tops. DFT tried 3 of the lowest paths, and a lower one may exist. Moves between sites and conformers are taken to be faster than the step. One calculator jumped between all these structures, which is the likely cause of any warning on its trajectory's energy.", "known_errors": ["Against 15 barriers of small molecules on Ru, Rh, Ir and NiAl, derived from measurements (three are those of functionals that match molecular beams, one of them RPBE), the mean absolute error was 0.41 eV (46% of the mean size) in rev-vdW-DF2, 0.50 (55%) in r²SCAN+rVV10, 0.35 (39%) in optB88-vdW and 0.16 (18%) in RPBE. On average rev-vdW-DF2 put the 7 from the gas 0.56 eV (77%) too low, the 5 splittings on the surface 0.29 eV (31%) too low and the 3 recombinations 0.28 eV (22%) too high. In rev-vdW-DF2, 29 differences between them of over 0.2 eV (0.87 on average) were 58% off, and 86% had the right sign. So rev-vdW-DF2 missed our pass mark (0.2 eV and 25%, with differences under 50% off and 85% right in sign). RPBE met it. Trends between faces are barely tested. No measured case had a halogen, a precursor or a large ligand, or was on Mo or a silicide.", "A random 162 steps were searched again on PET-MAD alone, about three times as hard and from another seed. In rev-vdW-DF2 its top was over 0.1 eV lower (about 14% of a typical barrier) in 24, and that much higher in 11. Only 10 of the lower ones were converged saddles that lead to the products, and those were at most 0.5 eV lower.", "As a test of the program alone, VASP made r²SCAN+rVV10 single points on the same structures for 1099 steps of smaller fragments without spin. Its barriers differed from our DFT code's by a mean 0.004 eV (0.6% of their mean size), and by at most 0.03."], "outcome": "The top is a saddle that was converged on DFT's forces, with a negative curvature along its mode. DFT relaxations from its two sides gave the structures before and after it. Those could stop at 0.05 eV/Å, so either may be a shelf and no true minimum.", "top_above_the_reactants_eV": {"rev-vdW-DF2": 0.51, "r²SCAN+rVV10": 0.52, "optB88-vdW": 0.55, "RPBE": 0.49, "range": "0.06 eV, 12% of their mean size (0.04 eV without RPBE)"}, "top_above_the_free_molecule_eV": {"rev-vdW-DF2": -1.81, "r²SCAN+rVV10": -2.05, "optB88-vdW": -1.73, "RPBE": -0.82, "range": "1.23 eV, 77% of their mean size (0.32 eV without RPBE)", "signs": "agree"}, "reaction_energy_eV": {"rev-vdW-DF2": -0.12, "r²SCAN+rVV10": -0.21, "optB88-vdW": -0.04, "RPBE": 0.03, "range": "0.24 eV, of values near zero (0.17 eV without RPBE)", "signs": "too near zero to tell"}, "rates": {"about": "By transition-state theory, at kT/h over the highest in free energy of the top and the two sides, with no tunnelling, diffusion or count of equivalent paths. Where two fragments meet, a constant is per site, and is to be multiplied by both coverages. The adsorbate's atoms vibrate harmonically on a rigid slab, with imaginary modes and those under 50 cm⁻¹ raised to that, which understates the entropy of what is loosely bound.", "°C": [200, 300, 400], "forward": {"rev-vdW-DF2_zero_point_change_to_the_top_eV": -0.15, "rev-vdW-DF2_prefactor_over_the_top_at_300_°C_per_s": "1.1e+13", "log10_rate_constant_per_s": {"rev-vdW-DF2": [9.1, 9.9, 10.4], "r²SCAN+rVV10": [9.0, 9.8, 10.3], "optB88-vdW": [8.7, 9.5, 10.1], "RPBE": [9.3, 10.1, 10.6], "range": [0.6, 0.6, 0.5], "range_without_RPBE": [0.4, 0.4, 0.3]}}, "backward": {"rev-vdW-DF2_zero_point_change_to_the_top_eV": 0.02, "rev-vdW-DF2_prefactor_over_the_top_at_300_°C_per_s": "3.1e+12", "log10_rate_constant_per_s": {"rev-vdW-DF2": [5.6, 6.8, 7.7], "r²SCAN+rVV10": [4.6, 6.0, 7.0], "optB88-vdW": [6.0, 7.2, 8.0], "RPBE": [7.4, 8.3, 9.0], "range": [2.8, 2.3, 2.0], "range_without_RPBE": [1.4, 1.2, 1.0]}}, "from_the_gas": {"about": "Of an ideal gas that is trapped at every collision, and then either leaves or takes this step, on 15 sites a nm².", "collisions_per_site_and_s_at_10_Pa": [12000.0, 11000.0, 10000.0], "log10_chance_per_collision": {"rev-vdW-DF2": [0.0, 0.0, 0.0], "r²SCAN+rVV10": [0.0, 0.0, 0.0], "optB88-vdW": [0.0, 0.0, 0.0], "RPBE": [0.0, 0.0, 0.0], "range": [0.0, 0.0, 0.0], "range_without_RPBE": [0.0, 0.0, 0.0]}}}, "in_rev-vdW-DF2": {"apart": {"CH3NCH2*": "C to 2 Mo; N to 2 Mo", "CH3NCH*": "C to 4 Mo; N to 3 Mo", "H*": "H to 2 Mo"}, "along_the_path": {"before": {"eV_against_the_top_on_the_structures_mesh": -0.52, "parting_C1–H2_Å": 1.11, "bonded": "C to 2 Mo; N to 2 Mo"}, "top": {"eV_against_the_top_on_the_structures_mesh": 0.0, "parting_C1–H2_Å": 1.62, "bonded": "C to 2 Mo; H to 1 Mo; N to 2 Mo"}, "after": {"eV_against_the_top_on_the_structures_mesh": -0.68, "parting_C1–H2_Å": 2.95, "bonded": "C to 2 Mo; H to 2 Mo; N to 2 Mo"}}, "at_the_top": {"bonds_to_the_slab_Å": {"C1–Mo(s)": [2.1, 2.38], "H2–Mo(s)": [1.85], "N4–Mo(s)": [2.13, 2.37]}, "own_bonds_Å": {"C1–H3": 1.11, "C1–N4": 1.36, "N4–C5": 1.47, "C5–H6": 1.1, "C5–H7": 1.1, "C5–H8": 1.1}, "bader_charge_e": -0.92, "bader_charges_e": {"C1": 0.06, "H2": -0.18, "H3": 0.02, "N4": -1.17, "C5": 0.3, "H6": 0.01, "H7": 0.02, "H8": 0.01}, "work_function_eV": {"clean": 4.27, "with_it": 3.85}, "d_band_centre_of_the_bonded_atoms_when_clean_eV": -0.13, "largest_move_of_a_slab_atom_Å": 0.12, "wavenumbers_cm-1": "991i 85 141 163 202 283 343 352 560 597 837 933 1067 1089 1230 1240 1389 1413 1431 1479 2828 2888 2954 2980", "structure_Å": "C1 0.00 0.00 1.46; H2 1.58 0.22 1.19; H3 -0.27 0.55 2.39; N4 -0.34 -1.32 1.48; C5 -1.10 -1.79 2.66; H6 -1.38 -2.85 2.52; H7 -0.48 -1.70 3.56; H8 -2.03 -1.22 2.79; Mo(s) -1.04 -0.49 -0.62; Mo(s) 0.70 1.41 0.08; Mo(s) -0.09 -2.89 0.07"}}, "notes": ["No barrier was sought between the gas and its adsorbed state."], "run_times": ["a search for a fragment's poses with the learned potential PET-MAD (92 atoms): 695 s on 16 vCPUs (Intel Xeon).", "a search for a step's saddles with the learned potential PET-MAD (92 atoms): 776 s on 16 vCPUs (Intel Xeon).", "rev-vdW-DF2 search for a saddle and its ends in our DFT code, with the learned potential PET-MAD choosing the steps, 2 runs (92 atoms): 542 to 1,139 s each on 16 vCPUs (AMD EPYC).", "rev-vdW-DF2 relaxation of a slab in our DFT code (84 atoms): 71 s on 16 vCPUs (Intel Xeon).", "rev-vdW-DF2 single point on a slab in our DFT code, with a search for lower electronic states, 2 runs (84 atoms): 73 to 595 s each on 16 vCPUs (AMD EPYC, Intel Xeon).", "r²SCAN+rVV10 single point on a slab in our DFT code, with a search for lower electronic states, 2 runs (84 to 92 atoms): 220 to 389 s each on 16 vCPUs (AMD EPYC).", "optB88-vdW single point on a slab in our DFT code, with a search for lower electronic states, 2 runs (84 to 92 atoms): 70 to 110 s each on 16 vCPUs (AMD EPYC).", "RPBE single point on a slab in our DFT code, with a search for lower electronic states, 2 runs (84 to 92 atoms): 80 to 111 s each on 16 vCPUs (AMD EPYC).", "searches for saddles and their ends with a learned potential, and not DFT (92 atoms): 24 s on one shared H100.", "a run of our DFT code that needed more memory (92 atoms): 571 s on 16 vCPUs (AMD EPYC).", "rev-vdW-DF2 single point on a slab in our DFT code, with a search for lower electronic states (92 atoms): 538 s on 32 vCPUs (Intel Xeon).", "rev-vdW-DF2 force constants of an adsorbate by finite differences in our DFT code, 2 runs (92 atoms): 1,444 to 1,743 s each on 16 vCPUs (Intel Xeon)."]}